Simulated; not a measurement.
{"material": "amorphous Hf₇₃Lu₂₇ oxide", "family": "amorphous high-κ oxides", "design": {"base": "Hf", "second": "Lu", "second_percent": 27, "third": null, "third_percent": 0, "fourth": null, "fourth_percent": 0, "nitrogen": 0}, "nominal_atomic_percent": {"Hf": 25.48, "Lu": 9.42, "O": 65.1}, "method": "One cell of this glass, which learned potentials quenched from the melt and DFT then relaxed. One cell's values scatter about the glass's. Springs kept the hot anions from pairing. So fast a quench leaves more disorder than a real glass has, and the composition may really crystallise or unmix. VASP then calculated the cells in r²SCAN+rVV10 at one k-point, without spin. A cell counts as relaxed if no force is over 0.15 eV/Å. A learned potential proposes how the ions follow a strain or a field, and directions in which it slides are pinned. That can leave one cell's modulus a fifth too high. The moduli are Voigt's averages, an upper bound. Neighbours are counted within 1.32 times the cation's usual distance to its three nearest anions, and their means are over the cations. The mean bond length averages each kind of bond's median. The formation energy is from the elements' crystals and molecules, whose runs had their own cutoff and k-meshes, with no correction. The electrons' responses are plain r²SCAN's. The spectrum is of independent electrons on a finer mesh, with the empty bands raised by HSE06's shift. Tauc's line is fitted where α is 30,000 to 200,000 per cm, and no gap is given where it ends well below the cells' lowest transitions. The index is at 633 nm, from ε∞ in a finite field, with that spectrum's dispersion.", "check_against_measurements": {"summary": "Against measurements on dense films and bulk glasses of oxides and oxynitrides, this method's mean error, and its root-mean-square error in a change, were: density 1% low and 5% (45 cases); Young's modulus 18% low and 21% (29 cases); index 1% high and 3% (34 cases); dielectric constant κ 3% low and 37% (76 cases); Tauc gap 13% low and 23% (31 cases, and 1 with no value). Over amorphous materials of all sorts, they were 1% high and 2% for 50 bond lengths, and 1% high and 13% for 53 coordination numbers. No formation energy or thermal conductivity was compared.", "properties": {"density": {"bar": "met", "least_change_taken_as_resolved": "12%"}, "Young's modulus": {"bar": "missed, with an error in a change of 21% (23% among films), against a bar of 11% and 64% for predicting no change", "least_change_taken_as_resolved": "26%"}, "refractive index": {"bar": "missed, with an error in a change of 4.1% among films, against a bar of 3.5% and 19% for predicting no change", "least_change_taken_as_resolved": "7%"}, "dielectric constant κ": {"bar": "missed, with an error in a change of 37% (45% among films), against a bar of 15% and 90% for predicting no change", "least_change_taken_as_resolved": "57%"}, "Tauc gap": {"bar": "missed, with an error in a change of 23%, against a bar of 9% and 39% for predicting no change", "least_change_taken_as_resolved": "26%"}, "mean bond length": {"bar": "missed, with an error in a change of 2.7% among films, against a bar of 2% and 22% for predicting no change", "least_change_taken_as_resolved": "4%"}, "mean coordination number": {"bar": "missed, with an error in a change of 13% (15% among films), against a bar of 10% and 69% for predicting no change", "least_change_taken_as_resolved": "17%"}}}, "atoms_in_the_cell": {"Hf": 26, "Lu": 8, "O": 64}, "density_g_per_cm3": 9.27, "youngs_modulus_gpa": 114.094, "mean_coordination": 6.235, "mean_bond_length_angstrom": 2.126, "formation_energy_ev_per_atom": -3.726, "static_dielectric_constant": 18.944, "refractive_index": 2.045, "tauc_gap_ev": 5.61, "bulk_modulus_gpa": 108.199, "shear_modulus_gpa": 43.079, "electronic_dielectric_constant": 4.064, "hse06_gap_between_levels_at_gamma_ev": 5.588, "failures": [], "structure_from_the_learned_potential": {"cubic_cell_side_angstrom": 10.842, "positions_angstrom": {"Hf": [[8.552, 6.38, 10.666], [6.702, 9.09, 3.795], [2.374, 2.621, 10.7], [1.714, 9.944, 8.627], [8.242, 2.661, 4.482], [4.231, 6.644, 4.313], [0.963, 10.252, 0.895], [7.163, 5.784, 2.787], [5.882, 4.103, 10.033], [5.015, 9.604, 7.159], [2.204, 6.872, 0.031], [10.518, 2.371, 6.533], [6.891, 2.17, 1.637], [0.306, 4.627, 1.473], [9.154, 10.724, 2.675], [5.362, 4.098, 6.612], [0.718, 4.502, 8.912], [2.735, 9.983, 4.323], [8.433, 4.545, 7.839], [7.15, 1.073, 7.597], [7.374, 7.314, 6.362], [9.999, 10.081, 6.009], [2.634, 1.656, 7.037], [10.243, 7.46, 8.164], [1.068, 4.928, 4.949], [5.191, 7.299, 0.895]], "Lu": [[0.754, 7.944, 3.254], [4.114, 6.751, 8.029], [4.055, 4.224, 2.228], [9.613, 1.644, 10.222], [5.107, 1.3, 4.608], [1.101, 2.008, 3.376], [6.982, 10.259, 10.657], [4.199, 0.005, 1.613]], "O": [[3.561, 10.805, 6.004], [4.685, 4.602, 8.42], [9.093, 3.724, 5.978], [1.888, 4.889, 10.627], [9.231, 5.343, 1.385], [7.255, 7.142, 1.088], [2.039, 3.307, 1.817], [9.845, 3.0, 8.378], [0.103, 4.032, 3.398], [5.585, 8.212, 5.436], [2.016, 2.909, 8.636], [2.958, 0.996, 3.559], [4.238, 5.773, 6.134], [7.444, 1.128, 3.405], [10.365, 9.224, 1.943], [7.769, 3.799, 2.95], [9.099, 6.293, 7.037], [8.204, 0.506, 9.168], [2.313, 9.506, 2.271], [0.337, 0.134, 9.9], [7.507, 9.604, 2.054], [2.515, 0.797, 0.584], [4.957, 10.168, 3.57], [3.483, 6.56, 1.725], [2.799, 5.132, 3.979], [5.971, 7.852, 7.837], [4.213, 3.277, 0.07], [0.72, 9.882, 4.607], [9.788, 5.418, 9.276], [7.703, 7.087, 4.286], [5.128, 2.393, 2.69], [0.635, 4.547, 6.917], [9.993, 1.527, 4.422], [6.78, 3.088, 8.139], [5.589, 7.53, 2.924], [5.868, 10.652, 8.594], [0.769, 0.651, 7.059], [6.934, 5.343, 6.581], [8.419, 0.859, 0.991], [1.75, 8.822, 10.37], [0.003, 0.932, 1.876], [6.602, 2.61, 5.61], [4.08, 6.784, 10.112], [4.09, 2.628, 6.099], [0.815, 6.578, 1.521], [1.256, 6.569, 8.824], [5.788, 0.918, 0.563], [2.754, 7.972, 4.408], [9.301, 8.001, 9.801], [7.456, 3.121, 10.796], [3.282, 8.723, 7.844], [1.41, 2.653, 5.481], [0.184, 3.236, 10.751], [3.077, 0.517, 8.584], [8.686, 9.724, 4.442], [8.955, 0.925, 6.615], [5.518, 5.092, 3.753], [5.813, 5.102, 1.079], [0.42, 8.989, 7.365], [0.203, 6.606, 4.718], [8.773, 8.73, 6.932], [5.108, 9.206, 0.481], [7.235, 5.541, 9.383], [6.295, 10.808, 6.032]]}}, "structure_relaxed_by_dft": {"cubic_cell_side_angstrom": 10.816, "positions_angstrom": {"Hf": [[8.576, 6.394, 10.637], [6.693, 9.076, 3.813], [2.363, 2.613, 10.664], [1.689, 9.952, 8.598], [8.219, 2.641, 4.487], [4.234, 6.638, 4.286], [0.952, 10.219, 0.885], [7.157, 5.775, 2.752], [5.882, 4.103, 10.009], [5.008, 9.522, 7.127], [2.22, 6.87, 0.067], [10.494, 2.355, 6.548], [6.882, 2.167, 1.634], [0.315, 4.621, 1.476], [9.134, 10.695, 2.686], [5.344, 4.098, 6.609], [0.758, 4.513, 8.887], [2.753, 9.954, 4.312], [8.42, 4.522, 7.84], [7.119, 1.061, 7.55], [7.334, 7.256, 6.348], [9.981, 10.043, 5.992], [2.641, 1.654, 7.023], [10.225, 7.437, 8.11], [1.057, 4.91, 4.936], [5.19, 7.304, 0.889]], "Lu": [[0.759, 7.929, 3.265], [3.872, 6.7, 8.002], [4.04, 4.211, 2.221], [9.581, 1.668, 10.231], [5.103, 1.281, 4.6], [1.093, 1.986, 3.366], [6.963, 10.222, 10.606], [4.194, 0.055, 1.614]], "O": [[3.565, 10.784, 5.996], [4.673, 4.607, 8.413], [9.08, 3.697, 5.978], [1.893, 4.897, 10.628], [9.202, 5.343, 1.402], [7.243, 7.154, 1.04], [2.027, 3.292, 1.815], [9.844, 3.018, 8.382], [0.082, 4.016, 3.394], [5.532, 8.15, 5.395], [2.032, 2.925, 8.599], [2.959, 0.994, 3.549], [4.198, 5.739, 6.107], [7.398, 1.112, 3.418], [10.327, 9.199, 1.938], [7.739, 3.778, 2.95], [9.056, 6.261, 7.026], [8.178, 0.537, 9.132], [2.299, 9.473, 2.259], [0.329, 0.164, 9.877], [7.473, 9.58, 2.065], [2.487, 0.8, 0.59], [4.914, 10.114, 3.567], [3.483, 6.558, 1.743], [2.772, 5.123, 3.946], [5.89, 7.77, 7.794], [4.201, 3.279, 0.062], [0.717, 9.88, 4.585], [9.818, 5.461, 9.245], [7.68, 7.071, 4.277], [5.098, 2.35, 2.663], [0.633, 4.56, 6.901], [9.955, 1.497, 4.409], [6.756, 3.083, 8.146], [5.604, 7.497, 2.904], [5.854, 10.612, 8.544], [0.789, 0.641, 7.06], [6.938, 5.291, 6.538], [8.38, 0.849, 1.011], [1.711, 8.797, 10.332], [10.794, 0.937, 1.852], [6.607, 2.563, 5.656], [4.084, 6.768, 10.093], [4.092, 2.619, 6.082], [0.804, 6.573, 1.528], [1.384, 6.55, 8.744], [5.781, 0.946, 0.518], [2.737, 7.946, 4.398], [9.307, 8.021, 9.751], [7.484, 3.129, 10.779], [3.238, 8.747, 7.803], [1.405, 2.654, 5.483], [0.202, 3.251, 10.72], [3.07, 0.546, 8.599], [8.675, 9.685, 4.439], [8.944, 0.911, 6.609], [5.507, 5.07, 3.742], [5.814, 5.102, 1.081], [0.43, 8.966, 7.327], [0.209, 6.611, 4.771], [8.761, 8.676, 6.914], [5.071, 9.205, 0.473], [7.256, 5.525, 9.375], [6.307, 10.708, 5.979]]}}, "run_times": ["melt and quench on the learned potential PET-MAD-S 1.6 (with VASP's single points, to correct its pressure), 6 runs (98 to 103 atoms): 10,493 to 18,456 s each on 4 vCPUs (AMD EPYC).", "r²SCAN+rVV10 relaxation in VASP, 6 runs (98 to 103 atoms): 1,356 to 7,439 s each on 16 vCPUs (AMD EPYC, Intel Xeon).", "r²SCAN response to a field in VASP, 4 runs (98 to 103 atoms): 3,000 to 4,739 s each on 16 vCPUs (AMD EPYC).", "r²SCAN+rVV10 force constants in VASP, 4 runs (98 to 103 atoms): 895 to 1,700 s each on 16 vCPUs (AMD EPYC, Intel Xeon).", "r²SCAN+rVV10 elastic constants in VASP, 6 runs (98 to 103 atoms): 1,211 to 3,251 s each on 16 vCPUs (AMD EPYC, Intel Xeon).", "HSE06 levels in VASP, 4 runs (98 to 103 atoms): 360 to 613 s each on 16 vCPUs (AMD EPYC, Intel Xeon).", "r²SCAN optical spectrum in VASP, 4 runs (98 to 103 atoms): 762 to 1,132 s each on 16 vCPUs (AMD EPYC, Intel Xeon)."]}